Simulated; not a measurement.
{"formula": "Sr2NdSbO6", "space_group": "P2_1/c", "property": "surface energy and band edges", "of": {"face": "(1 0 -1)", "termination": "O, with O at 0.26 Å and O at 0.82 Å beneath it as cut"}, "method": {"name": "r²SCAN on a slab, with HSE06 for the band edges that are marked so", "program": "our DFT code", "known_error": "In our tests on ten faces, ionisation energies were on average 0.4 eV off in HSE06 and 0.8 in r²SCAN, and up to 1.1 and 1.7 too low (MgO), and seven faces' affinities 0.3 and 0.4 eV off on average, and up to 0.9 and 1.2; the surface energy is untested."}, "notes": ["The band edges are the crystal's own, and leave out the face's states in the gap.", "The cut breaks 11.9 Sr–O (2.52 to 2.82 Å), 4.0 Nd–O (2.35 Å) and 4.0 Sb–O (1.99 Å) bonds per nm², for the two new faces together.", "The band edges leave out the 4f levels of Nd, which may really lie in the gap and set the ionisation energy or the affinity.", "The slab is bare and stoichiometric. A learned potential (PET-OMat) chose its cut and starting positions, from which r²SCAN relaxed it, with its middle held. A reconstruction may have been missed.", "The values leave out spin–orbit coupling.", "The remaining notes are on the crystal's structure and ground state.", "Nd is calculated as trivalent, with its 4f electrons held in the core, so their moment and levels are left out. Its PAW file is pslibrary's, regenerated with an added f projector that was set by agreement with VASP.", "The gap in r²SCAN is usually too narrow, but the 4f levels that are left out, above all Pr's and Tb's, can really lie inside a wide gap, and make the real one narrower still.", "The ground state's values with spin–orbit coupling are our DFT code's without it, plus the changes that VASP finds in r²SCAN, since our DFT code can't add it with our PAW files that hold 4f electrons in the core."], "caution": "The crystal's structure or ground state is in some doubt; see the notes after the results.", "structure": {"cell": {"a": 5.883, "b": 6, "c": 10.21, "beta": 124.8}, "sites": [["Sr", "4e", 0.2612, 0.0418, 0.75], ["Nd", "2a", 0, 0, 0], ["Sb", "2d", 0.5, 0, 0.5], ["O", "4e", 0.1817, 0.0314, 0.2716], ["O", "4e", 0.2735, 0.6894, 0.045], ["O", "4e", 0.3669, 0.2281, 0.0513]], "relaxed_in": "r²SCAN", "starting_structure": "a calculated one from the Open Quantum Materials Database", "slab": {"atoms": 60, "thickness_A": 17.6, "surface_cell": {"a": 6.0, "b": 8.38, "gamma": 90.0}}}, "values": {"surface_energy_J_per_m2": 1.19, "ionisation_energy_eV": 5.9, "electron_affinity_eV": 1.38, "ionisation_energy_hse06_eV": 6.64, "electron_affinity_hse06_eV": 1.09, "gap_at_face_eV": 3.05, "filled_surface_states_above_valence_top_eV": 0.36, "empty_surface_states_below_conduction_bottom_eV": 1.1, "tensile_surface_stress_averaged_over_directions_N_per_m": 1.6, "outer_atoms_move_out_from_slab_middle_A": {"O": -0.38}}, "ground_state": {"method": "r²SCAN", "program": "our DFT code", "energy_above_hull_meV_per_atom": 0, "magnetic_order_without_4f_moments": "none"}, "notes_on_the_results": {"notes": ["The remaining notes are on the crystal's structure and ground state.", "Learned potentials relaxed some other structures of this formula and put them higher, and DFT didn't calculate them, so one may still be lower."]}, "run_times": {"this_property": ["The learned potential PET-OMat, first guess at the structure, which DFT may not use (20 atoms): 13 s on 4 vCPUs (AMD EPYC).", "The learned potential PET-OMat, screening and relaxations of candidate slabs, 3 runs (at most 128 atoms): from 1.9 min (1 face) to 10 min (14 faces) on 16 vCPUs, summing to 14 min.", "Our DFT code, r²SCAN single point, 7 runs (cell with vacuum): from 22 s (40 atoms, 12 k-points) to 47 s (60 atoms, 16 k-points) on 16 vCPUs (AMD EPYC), summing to 3.9 min.", "Our DFT code, r²SCAN single point, 6 runs: from 17 s (20 atoms, 48 k-points) to 48 s (40 atoms, 6 k-points, cell with vacuum) on 4 vCPUs (AMD EPYC), summing to 3.0 min.", "Our DFT code, r²SCAN relaxation in a fixed cell, 6 runs (cell with vacuum): from 24 s (40 atoms, 6 k-points, 6 steps) to 44 s (60 atoms, 9 k-points, 6 steps) on 16 vCPUs (AMD EPYC), summing to 3.4 min.", "Our DFT code, r²SCAN single point with band energies, 3 runs (60 atoms, cell with vacuum): from 70 s (12 k-points, bands at 16 k-points) to 89 s (16 k-points, bands at 29 k-points) on 16 vCPUs (AMD EPYC), summing to 4.0 min.", "Our DFT code, r²SCAN single point with band energies, 2 runs (20 atoms, 24 k-points, bands at 1 k-point): 14 s each on 4 vCPUs (AMD EPYC).", "Our DFT code, HSE06 single point with band energies (20 atoms, 24 k-points, bands at 3 k-points): 93 s on 16 vCPUs (AMD EPYC).", "Our DFT code, HSE06 single point, 3 runs (40 atoms, cell with vacuum): from 7.9 min (6 k-points) to 12 min (4 k-points) on 16 vCPUs (AMD EPYC), summing to 30 min.", "Together these used 16 vCPU-hours.", "These runs were for 3 cuts of its faces together."]}}